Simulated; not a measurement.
{"formula": "NaHgCdF6", "space_group": "Pc", "property": "effective masses", "method": {"name": "r²SCAN without spin–orbit coupling or phonons, as the bare bands' conductivity masses, averaged over each edge's carriers at 300 K", "program": "The DFT code and BoltzTraP2 26.3.1"}, "notes": ["A carrier's mass is the harmonic mean over directions.", "The distance to the next band is the least at one k-point, among the states within 0.1 eV of the edge.", "Spin–orbit coupling on its heavy atoms can change the masses markedly.", "The moments are held in their order, which a real crystal may have lost at 300 K. Another order, even of nearly the same energy, can halve or double a heavy mass.", "Values are capped at 50 mₑ. A heavier mass is only rough, and the interpolation's noise can make it far too light.", "The remaining notes are on the crystal's structure and ground state.", "r²SCAN can choose the wrong magnetic order, or give one to a crystal that really has none."], "caution": "Some of these results are doubtful; see the notes after them.", "values": {"electron_mass_mₑ": 28, "electron_masses_by_direction_mₑ": {"at 19° from [10−1]": 11, "at 35° from the normal to the bc plane": "over 50", "along b": "over 50"}, "electron_density_of_states_mass_mₑ": 17, "effective_density_of_conduction_states_at_300_K_per_cm3": 1.8e+21, "distance_to_the_next_conduction_band_of_its_spin_eV": 0.0, "hole_mass_mₑ": 18, "hole_masses_by_direction_mₑ": {"at 3° from c": 8.5, "along b": 39, "at 3° from the normal to the bc plane": 48}, "hole_density_of_states_mass_mₑ": 12, "effective_density_of_valence_states_at_300_K_per_cm3": 1e+21, "distance_to_the_next_valence_band_of_its_spin_eV": 0.0}, "structure": {"cell": {"a": 3.93, "b": 5.386, "c": 12.144, "beta": 108.84}, "sites": [["Na", "2a", 0, 0.2407, 0], ["Hg", "2a", 0.3375, 0.2481, 0.335], ["Cd", "2a", 0.6336, 0.2605, 0.658], ["F", "2a", 0.117, 0.0629, 0.6551], ["F", "2a", 0.247, 0.4392, 0.1804], ["F", "2a", 0.4297, 0.0251, 0.4813], ["F", "2a", 0.5521, 0.49, 0.0094], ["F", "2a", 0.7493, 0.0074, 0.3189], ["F", "2a", 0.9143, 0.4977, 0.8329]], "relaxed_in": "r²SCAN", "starting_structure": "a calculated one from the Alexandria database"}, "ground_state": {"method": "r²SCAN", "program": "dft", "energy_above_hull_meV_per_atom": 54, "magnetic_order": "antiferromagnetic", "kind_of_order_is_decided_in_this_method": false}, "notes_on_the_results": {"notes": ["Electrons: 11.4 mₑ at 19° from [10−1], 61 at 35° from the normal to the bc plane and 810 along b, with a harmonic mean of 28.5. Their density-of-states mass, with all bands and valleys, is 17.0 mₑ. At the edge's own wavevector, the next band of its spin lies 0.06 eV higher. Among the states within 0.1 eV of the edge, that vertical distance falls to zero.", "The gap of these bands, 0.72 eV, is well under HSE06's, 1.85, so their edges may be other states than the real ones, or have other shapes.", "The magnetic cell is twice as large as the crystal's primitive cell. That folds the bands, so the next band can be the same one, brought from another wavevector.", "A check of the slopes at some points suggests that the interpolation makes the electrons about 13% too heavy.", "The remaining notes are on the crystal's structure and ground state.", "The crystal's relaxation began in space group P4_2nm with 18 atoms in the primitive cell, and didn't keep that symmetry.", "The magnetic order is undecided, since the lowest states are too close to rank with confidence.", "The gap depends on the order: in r²SCAN and on the same k-points, another state, with a net moment of 1.0 μB per formula unit, has a gap that is 0.13 eV narrower.", "At its size, the gap in r²SCAN is typically 20 to 40% too narrow, by our tests, and can be under half the real one."], "on_the_method": {"known_error": "We have no test on magnets or on bands as narrow as its electrons' and holes', whose masses depend strongly on the functional, and whose real carriers often hop as small polarons."}}, "run_times": {"this_property": ["r²SCAN single point with band energies, 8 runs (36 atoms, 192 k-points, spin-polarised): from 3.1 min (bands at 1 k-point) to 10 min (bands at 154 k-points) on 16 vCPUs, summing to 45 min.", "BoltzTraP2, band interpolation and Boltzmann transport (36 atoms, 24 bands, 260 irreducible k-points): 8 s on 4 vCPUs (AMD EPYC).", "Together these used 12 vCPU-hours."]}}